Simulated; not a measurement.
{"series": "The step along [1-12] between (110) terraces, on the (13 11 -1) faces of fcc crystals", "what_changes": "the crystal", "about": "These values are gathered from the members' own records, and the series may have further members that aren't given here. A pair of members is compared in the methods that have both. The methods disagree on it if two put it in opposite orders, each by more than any stated margin, and it's otherwise too close to tell if one is within that margin. Signs are counted likewise. A percentage is null where the mean size is within the margin. Agreement between methods doesn't show that they're right.", "quantities": [{"quantity": "the step's energy, in meV/Å", "methods_and_checks": [{"for": ["Cu", "Rh"], "about": "Single points in VASP on PBEsol's structures, each stretched to the method's own bulk lattice, at 0 K and with no reconstruction. The slabs are about 18 Å thick, with 0.3 eV of smearing. The method missed our check against 13 measured step energies: r²SCAN+rVV10 was within 20% on Cu, Ag, Pt and Pb, but far off on TiN(111) and Nb(110). Its dipoles were 28% and 76% under two measured ones."}, {"for": ["Ir"], "about": "Single points in VASP on PBEsol's structures, each stretched to the method's own bulk lattice, at 0 K and with no reconstruction. The slabs are about 24 Å thick, with 0.3 eV of smearing. The method missed our check against 13 measured step energies: r²SCAN+rVV10 was within 20% on Cu, Ag, Pt and Pb, but far off on TiN(111) and Nb(110). Its dipoles were 28% and 76% under two measured ones."}], "members": [{"member": "Cu", "note": "The thinner slab moves PBEsol's dipole of 0.028 debye by 0.033, so the dipoles are only rough.", "r²SCAN+rVV10": 43.4, "PBEsol": 39.6, "RPBE": 28.0, "LDA": 41.9}, {"member": "Ir", "note": "A numerical check moves PBEsol's 283 meV by 45 meV, so the values may be off by about as much. The thinner slab moves PBEsol's dipole of -0.051 debye by 0.040, so the dipoles are only rough.", "r²SCAN+rVV10": 60.5, "PBEsol": 60.2, "RPBE": 46.3, "LDA": 61.9}, {"member": "Rh", "note": "A numerical check moves PBEsol's 288 meV by 47 meV, so the values may be off by about as much. In r²SCAN+rVV10, spin lowers the thinner slab by 57 meV for each period of step, so that method's values, which are without spin, aren't of its lowest state. The other methods weren't tried with spin. The thinner slab moves PBEsol's dipole of -0.002 debye by 0.076, so the dipoles are only rough.", "r²SCAN+rVV10": 63.5, "PBEsol": 62.2, "RPBE": 49.1, "LDA": 65.1}], "agreement": {"margin": 3.0, "all methods": {"on_each_member's_sign": {"agree": 3, "disagree": 0}, "on_each_pair's_order": {"agree": 2, "disagree": 0, "too_close_to_tell": 1}}, "PBEsol against r²SCAN+rVV10": {"on_each_member's_sign": {"agree": 3, "disagree": 0}, "on_each_pair's_order": {"agree": 2, "disagree": 0, "too_close_to_tell": 1}, "mean_difference": -1.8, "mean_absolute_difference_as_percent_of_the_mean_size": 3.2, "mean_absolute_difference_in_changes_between_members_as_percent_of_their_mean_size": 17.4}, "RPBE against r²SCAN+rVV10": {"on_each_member's_sign": {"agree": 3, "disagree": 0}, "on_each_pair's_order": {"agree": 2, "disagree": 0, "too_close_to_tell": 1}, "mean_difference": -14.7, "mean_absolute_difference_as_percent_of_the_mean_size": 26.3, "mean_absolute_difference_in_changes_between_members_as_percent_of_their_mean_size": 6.0}, "LDA against r²SCAN+rVV10": {"on_each_member's_sign": {"agree": 3, "disagree": 0}, "on_each_pair's_order": {"agree": 2, "disagree": 0, "too_close_to_tell": 1}, "mean_difference": 0.5, "mean_absolute_difference_as_percent_of_the_mean_size": 2.7, "mean_absolute_difference_in_changes_between_members_as_percent_of_their_mean_size": 15.4}}}, {"quantity": "the step's dipole, in debye for each period", "methods_and_checks": [{"for": ["Cu", "Rh"], "about": "Single points in VASP on PBEsol's structures, each stretched to the method's own bulk lattice, at 0 K and with no reconstruction. The slabs are about 18 Å thick, with 0.3 eV of smearing. The method missed our check against 13 measured step energies: r²SCAN+rVV10 was within 20% on Cu, Ag, Pt and Pb, but far off on TiN(111) and Nb(110). Its dipoles were 28% and 76% under two measured ones."}, {"for": ["Ir"], "about": "Single points in VASP on PBEsol's structures, each stretched to the method's own bulk lattice, at 0 K and with no reconstruction. The slabs are about 24 Å thick, with 0.3 eV of smearing. The method missed our check against 13 measured step energies: r²SCAN+rVV10 was within 20% on Cu, Ag, Pt and Pb, but far off on TiN(111) and Nb(110). Its dipoles were 28% and 76% under two measured ones."}], "members": [{"member": "Cu", "note": "The thinner slab moves PBEsol's dipole of 0.028 debye by 0.033, so the dipoles are only rough.", "r²SCAN+rVV10": 0.029, "PBEsol": 0.028, "RPBE": 0.027, "LDA": 0.029}, {"member": "Ir", "note": "A numerical check moves PBEsol's 283 meV by 45 meV, so the values may be off by about as much. The thinner slab moves PBEsol's dipole of -0.051 debye by 0.040, so the dipoles are only rough.", "r²SCAN+rVV10": -0.061, "PBEsol": -0.051, "RPBE": -0.057, "LDA": -0.047}, {"member": "Rh", "note": "A numerical check moves PBEsol's 288 meV by 47 meV, so the values may be off by about as much. In r²SCAN+rVV10, spin lowers the thinner slab by 57 meV for each period of step, so that method's values, which are without spin, aren't of its lowest state. The other methods weren't tried with spin. The thinner slab moves PBEsol's dipole of -0.002 debye by 0.076, so the dipoles are only rough.", "PBEsol": -0.002, "RPBE": -0.014, "LDA": 0.003}], "agreement": {"margin": 0.02, "all methods": {"on_each_member's_sign": {"agree": 2, "disagree": 0, "too_close_to_tell": 1}, "on_each_pair's_order": {"agree": 3, "disagree": 0}}, "RPBE against PBEsol": {"on_each_member's_sign": {"agree": 2, "disagree": 0, "too_close_to_tell": 1}, "on_each_pair's_order": {"agree": 3, "disagree": 0}, "mean_difference": -0.00633, "mean_absolute_difference_as_percent_of_the_mean_size": 23.5, "mean_absolute_difference_in_changes_between_members_as_percent_of_their_mean_size": 13.9}, "LDA against PBEsol": {"on_each_member's_sign": {"agree": 2, "disagree": 0, "too_close_to_tell": 1}, "on_each_pair's_order": {"agree": 3, "disagree": 0}, "mean_difference": 0.00333, "mean_absolute_difference_as_percent_of_the_mean_size": 12.3, "mean_absolute_difference_in_changes_between_members_as_percent_of_their_mean_size": 5.1}, "r²SCAN+rVV10 against PBEsol": {"on_each_member's_sign": {"agree": 2, "disagree": 0}, "on_each_pair's_order": {"agree": 1, "disagree": 0}, "mean_difference": -0.0045, "mean_absolute_difference_as_percent_of_the_mean_size": 13.9, "mean_absolute_difference_in_changes_between_members_as_percent_of_their_mean_size": 13.9}}}]}